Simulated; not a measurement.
{"material": "amorphous Ti₀.₆Zn₀.₄O₁.₃₇N₀.₁₅ on GaN", "family": "amorphous insulators on GaN and silicon carbide", "design": {"channel": "GaN", "host": "Ti", "guest": "Zn", "share": 0.4, "nitrogen": 0.1}, "what": "one periodic stack of amorphous Ti₀.₆Zn₀.₄O₁.₃₇N₀.₁₅ and GaN(0001), with two interfaces", "formula": "Ga120Ti29Zn19H18N128O74", "method": "Quenched from the melt with the learned potential PET-MAD, and partly relaxed in r²SCAN with the channel's inner planes held. The barriers use this stack's line-up, HSE06 edges for the channel, and dielectric-dependent PBE0 edges for the vibrating glass. The channel is two mirrored halves, whose backs are capped with hydrogen and face each other across a gap.", "check_against_measurements": {"summary": "Barriers for holes were compared with 18 photoemission values from three groups, mostly of simple oxides on GaN. A change of insulator within one group's values was 0.63 eV off, against 1.03 eV for predicting no change, but among the metal oxides alone it was hardly better than predicting no change. Barriers for electrons failed the same check (1.6 eV off, no better than no change), and oxynitrides, the interface's own dipole and the other properties are unchecked.", "properties": {"barrier for holes": {"bar": "missed, with an error in a change of 0.63 eV, where 0.5 was allowed and predicting no change gives 1.03", "least_change_taken_as_resolved": "0.65 eV"}}, "failed": {"barrier for electrons": "an error in a change of 1.63 eV, against a bar of 0.50 and 1.60 for predicting no change"}}, "known_limit": "Against 12 measured cases on GaN and SiC, ten of this method's conduction edges were within about 0.8 eV, as often high as low. MgO's was about 3 eV too low, and that of an oxide of Al and Ti 1.5 eV too high. So a change in the barrier for electrons between insulators was no better than predicting none.", "caveats": ["By our own rule, a cell is partly crystallised if its cations' strongest Bragg peak is over half a perfect crystal's. Glassy ones have 0.15 to 0.4 of it, and some lie between.", "The hybrid's gaps of these glasses can miss those of real films by about 2 eV either way. Silica's is 9.9 eV against a measured 8.9 (Afanas'ev and Stesmans, 2000), and MgO's barriers on GaN are 2.3 eV for holes and 0.1 for electrons, against a measured 1.2 and 2.8 (Supardan and colleagues, 2019)."], "against_photoemission": "This very pair wasn't compared. In the check's TiO₂ on GaN, the insulator's conduction edge over the channel's valence edge is 0.53 eV above one group's measured value, and the barrier for holes is 0.34 eV above one group's measured value. Nitrogen moves the valence edge, and this design may miss by another amount.", "quench_ps": 14.4, "partly_crystallised": false, "strongest_bragg_peak_of_the_cations": 0.359, "barriers_ev": {"electrons": 0.887, "holes": 0.251}, "r2scan_gap_at_one_k_point_ev": 2.112, "largest_force_left_ev_angstrom": 0.174, "structure_from_learned_potential": {"lattice_angstrom": [[9.567, 5.524, 0.0], [-9.567, 5.524, 0.0], [0.0, 0.0, 46.738]], "sites_fractional": [["Ga", 0.9978, 0.4985, 0.6017], ["Ga", 0.1676, 0.8348, 0.5991], ["Ga", 0.0014, 0.9992, 0.5999], ["Ga", 0.1715, 0.338, 0.5996], ["Ga", 0.337, 0.6672, 0.6014], ["Ga", 0.3351, 0.1666, 0.6001], ["Ga", 0.5036, 0.5018, 0.6021], ["Ga", 0.6675, 0.8345, 0.5998], ["Ga", 0.4986, 0.9986, 0.599], ["Ga", 0.6665, 0.3311, 0.6007], ["Ga", 0.8371, 0.6674, 0.6006], ["Ga", 0.831, 0.1651, 0.6001], ["N", 0.1673, 0.6647, 0.5882], ["N", 0.334, 0.0004, 0.5855], ["N", 0.1684, 0.1685, 0.5874], ["N", 0.3381, 0.5028, 0.5863], ["N", 0.5001, 0.8329, 0.5862], ["N", 0.5015, 0.3346, 0.587], ["N", 0.6698, 0.668, 0.5871], ["N", 0.835, 0.0009, 0.5869], ["N", 0.6654, 0.1651, 0.5861], ["N", 0.8328, 0.4982, 0.5868], ["N", 0.0007, 0.833, 0.5855], ["N", 0.0004, 0.3331, 0.5873], ["Ga", 0.1669, 0.666, 0.5455], ["Ga", 0.3335, 0.0003, 0.5443], ["Ga", 0.167, 0.1669, 0.545], ["Ga", 0.3347, 0.5008, 0.5449], ["Ga", 0.4997, 0.8329, 0.5446], ["Ga", 0.5005, 0.334, 0.5452], ["Ga", 0.6669, 0.6664, 0.5452], ["Ga", 0.8335, 0.0001, 0.5449], ["Ga", 0.6665, 0.1667, 0.5446], ["Ga", 0.8333, 0.4997, 0.5451], ["Ga", 0.9997, 0.8329, 0.5444], ["Ga", 0.0, 0.3336, 0.5452], ["N", 0.0, 0.5, 0.5311], ["N", 0.1667, 0.8333, 0.5311], ["N", 0.0, 0.0, 0.5311], ["N", 0.1667, 0.3333, 0.5311], ["N", 0.3333, 0.6667, 0.5311], ["N", 0.3333, 0.1667, 0.5311], ["N", 0.5, 0.5, 0.5311], ["N", 0.6667, 0.8333, 0.5311], ["N", 0.5, 0.0, 0.5311], ["N", 0.6667, 0.3333, 0.5311], ["N", 0.8333, 0.6667, 0.5311], ["N", 0.8333, 0.1667, 0.5311], ["Ga", 0.0, 0.5, 0.4892], ["Ga", 0.1667, 0.8333, 0.4892], ["Ga", 0.0, 0.0, 0.4892], ["Ga", 0.1667, 0.3333, 0.4892], ["Ga", 0.3333, 0.6667, 0.4892], ["Ga", 0.3333, 0.1667, 0.4892], ["Ga", 0.5, 0.5, 0.4892], ["Ga", 0.6667, 0.8333, 0.4892], ["Ga", 0.5, 0.0, 0.4892], ["Ga", 0.6667, 0.3333, 0.4892], ["Ga", 0.8333, 0.6667, 0.4892], ["Ga", 0.8333, 0.1667, 0.4892], ["N", 0.1667, 0.6667, 0.4755], ["N", 0.3333, 1.0, 0.4755], ["N", 0.1667, 0.1667, 0.4755], ["N", 0.3333, 0.5, 0.4755], ["N", 0.5, 0.8333, 0.4755], ["N", 0.5, 0.3333, 0.4755], ["N", 0.6667, 0.6667, 0.4755], ["N", 0.8333, 1.0, 0.4755], ["N", 0.6667, 0.1667, 0.4755], ["N", 0.8333, 0.5, 0.4755], ["N", 0.0, 0.8333, 0.4755], ["N", 1.0, 0.3333, 0.4755], ["Ga", 0.1667, 0.6667, 0.4336], ["Ga", 0.3333, 1.0, 0.4336], ["Ga", 0.1667, 0.1667, 0.4336], ["Ga", 0.3333, 0.5, 0.4336], ["Ga", 0.5, 0.8333, 0.4336], ["Ga", 0.5, 0.3333, 0.4336], ["Ga", 0.6667, 0.6667, 0.4336], ["Ga", 0.8333, 1.0, 0.4336], ["Ga", 0.6667, 0.1667, 0.4336], ["Ga", 0.8333, 0.5, 0.4336], ["Ga", 0.0, 0.8333, 0.4336], ["Ga", 1.0, 0.3333, 0.4336], ["N", 0.0, 0.5, 0.4199], ["N", 0.1667, 0.8333, 0.4199], ["N", 0.0, 0.0, 0.4199], ["N", 0.1667, 0.3333, 0.4199], ["N", 0.3333, 0.6667, 0.4199], ["N", 0.3333, 0.1667, 0.4199], ["N", 0.5, 0.5, 0.4199], ["N", 0.6667, 0.8333, 0.4199], ["N", 0.5, 0.0, 0.4199], ["N", 0.6667, 0.3333, 0.4199], ["N", 0.8333, 0.6667, 0.4199], ["N", 0.8333, 0.1667, 0.4199], ["Ga", 0.0, 0.5, 0.378], ["Ga", 0.1667, 0.8333, 0.378], ["Ga", 0.0, 0.0, 0.378], ["Ga", 0.1667, 0.3333, 0.378], ["Ga", 0.3333, 0.6667, 0.378], ["Ga", 0.3333, 0.1667, 0.378], ["Ga", 0.5, 0.5, 0.378], ["Ga", 0.6667, 0.8333, 0.378], ["Ga", 0.5, 0.0, 0.378], ["Ga", 0.6667, 0.3333, 0.378], ["Ga", 0.8333, 0.6667, 0.378], ["Ga", 0.8333, 0.1667, 0.378], ["N", 0.1667, 0.6667, 0.3643], ["N", 0.3333, 1.0, 0.3643], ["N", 0.1667, 0.1667, 0.3643], ["N", 0.3333, 0.5, 0.3643], ["N", 0.5, 0.8333, 0.3643], ["N", 0.5, 0.3333, 0.3643], ["N", 0.6667, 0.6667, 0.3643], ["N", 0.8333, 1.0, 0.3643], ["N", 0.6667, 0.1667, 0.3643], ["N", 0.8333, 0.5, 0.3643], ["N", 0.0, 0.8333, 0.3643], ["N", 1.0, 0.3333, 0.3643], ["H", 0.3333, 1.0, 0.3425], ["H", 0.1667, 0.1667, 0.3425], ["H", 0.3333, 0.5, 0.3425], ["H", 0.5, 0.8333, 0.3425], ["H", 0.6667, 0.6667, 0.3425], ["H", 0.6667, 0.1667, 0.3425], ["H", 0.8333, 0.5, 0.3425], ["H", 0.0, 0.8333, 0.3425], ["H", 1.0, 0.3333, 0.3425], ["Ga", 0.997, 0.499, 0.9992], ["Ga", 0.1654, 0.8276, 0.0007], ["Ga", 0.999, 0.9979, 0.0013], ["Ga", 0.1613, 0.3329, 0.9993], ["Ga", 0.3351, 0.6659, 0.0013], ["Ga", 0.3266, 0.1583, 0.0017], ["Ga", 0.4909, 0.4916, 0.9999], ["Ga", 0.6669, 0.835, 0.9989], ["Ga", 0.4975, 0.999, 0.9978], ["Ga", 0.6621, 0.3315, 0.0015], ["Ga", 0.8305, 0.6628, 0.0005], ["Ga", 0.8305, 0.1631, 0.0032], ["N", 0.1651, 0.6609, 0.0137], ["N", 0.3314, 0.9938, 0.0145], ["N", 0.1635, 0.168, 0.0134], ["N", 0.3283, 0.4964, 0.0142], ["N", 0.5007, 0.8349, 0.0131], ["N", 0.4939, 0.3282, 0.0142], ["N", 0.6605, 0.663, 0.0119], ["N", 0.8315, 0.9963, 0.0149], ["N", 0.6622, 0.1636, 0.0135], ["N", 0.8311, 0.4965, 0.0144], ["N", 0.9989, 0.83, 0.0135], ["N", 0.9971, 0.3335, 0.0139], ["Ga", 0.1664, 0.6656, 0.0556], ["Ga", 0.3337, 0.9989, 0.0557], ["Ga", 0.1664, 0.1675, 0.0555], ["Ga", 0.3326, 0.4993, 0.0557], ["Ga", 0.5007, 0.8344, 0.0551], ["Ga", 0.4992, 0.3329, 0.0558], ["Ga", 0.6656, 0.6664, 0.0548], ["Ga", 0.8329, 0.9989, 0.0562], ["Ga", 0.6652, 0.1657, 0.0556], ["Ga", 0.8336, 0.4995, 0.0558], ["Ga", 0.0002, 0.8328, 0.0556], ["Ga", 0.0006, 0.3343, 0.0557], ["N", 0.0, 0.5, 0.0693], ["N", 0.1667, 0.8333, 0.0693], ["N", 0.0, 0.0, 0.0693], ["N", 0.1667, 0.3333, 0.0693], ["N", 0.3333, 0.6667, 0.0693], ["N", 0.3333, 0.1667, 0.0693], ["N", 0.5, 0.5, 0.0693], ["N", 0.6667, 0.8333, 0.0693], ["N", 0.5, 0.0, 0.0693], ["N", 0.6667, 0.3333, 0.0693], ["N", 0.8333, 0.6667, 0.0693], ["N", 0.8333, 0.1667, 0.0693], ["Ga", 0.0, 0.5, 0.1111], ["Ga", 0.1667, 0.8333, 0.1111], ["Ga", 0.0, 0.0, 0.1111], ["Ga", 0.1667, 0.3333, 0.1111], ["Ga", 0.3333, 0.6667, 0.1111], ["Ga", 0.3333, 0.1667, 0.1111], ["Ga", 0.5, 0.5, 0.1111], ["Ga", 0.6667, 0.8333, 0.1111], ["Ga", 0.5, 0.0, 0.1111], ["Ga", 0.6667, 0.3333, 0.1111], ["Ga", 0.8333, 0.6667, 0.1111], ["Ga", 0.8333, 0.1667, 0.1111], ["N", 0.1667, 0.6667, 0.1248], ["N", 0.3333, 1.0, 0.1248], ["N", 0.1667, 0.1667, 0.1248], ["N", 0.3333, 0.5, 0.1248], ["N", 0.5, 0.8333, 0.1248], ["N", 0.5, 0.3333, 0.1248], ["N", 0.6667, 0.6667, 0.1248], ["N", 0.8333, 1.0, 0.1248], ["N", 0.6667, 0.1667, 0.1248], ["N", 0.8333, 0.5, 0.1248], ["N", 0.0, 0.8333, 0.1248], ["N", 1.0, 0.3333, 0.1248], ["Ga", 0.1667, 0.6667, 0.1667], ["Ga", 0.3333, 1.0, 0.1667], ["Ga", 0.1667, 0.1667, 0.1667], ["Ga", 0.3333, 0.5, 0.1667], ["Ga", 0.5, 0.8333, 0.1667], ["Ga", 0.5, 0.3333, 0.1667], ["Ga", 0.6667, 0.6667, 0.1667], ["Ga", 0.8333, 1.0, 0.1667], ["Ga", 0.6667, 0.1667, 0.1667], ["Ga", 0.8333, 0.5, 0.1667], ["Ga", 0.0, 0.8333, 0.1667], ["Ga", 1.0, 0.3333, 0.1667], ["N", 0.0, 0.5, 0.1804], ["N", 0.1667, 0.8333, 0.1804], ["N", 0.0, 0.0, 0.1804], ["N", 0.1667, 0.3333, 0.1804], ["N", 0.3333, 0.6667, 0.1804], ["N", 0.3333, 0.1667, 0.1804], ["N", 0.5, 0.5, 0.1804], ["N", 0.6667, 0.8333, 0.1804], ["N", 0.5, 0.0, 0.1804], ["N", 0.6667, 0.3333, 0.1804], ["N", 0.8333, 0.6667, 0.1804], ["N", 0.8333, 0.1667, 0.1804], ["Ga", 0.0, 0.5, 0.2223], ["Ga", 0.1667, 0.8333, 0.2223], ["Ga", 0.0, 0.0, 0.2223], ["Ga", 0.1667, 0.3333, 0.2223], ["Ga", 0.3333, 0.6667, 0.2223], ["Ga", 0.3333, 0.1667, 0.2223], ["Ga", 0.5, 0.5, 0.2223], ["Ga", 0.6667, 0.8333, 0.2223], ["Ga", 0.5, 0.0, 0.2223], ["Ga", 0.6667, 0.3333, 0.2223], ["Ga", 0.8333, 0.6667, 0.2223], ["Ga", 0.8333, 0.1667, 0.2223], ["N", 0.1667, 0.6667, 0.236], ["N", 0.3333, 1.0, 0.236], ["N", 0.1667, 0.1667, 0.236], ["N", 0.3333, 0.5, 0.236], ["N", 0.5, 0.8333, 0.236], ["N", 0.5, 0.3333, 0.236], ["N", 0.6667, 0.6667, 0.236], ["N", 0.8333, 1.0, 0.236], ["N", 0.6667, 0.1667, 0.236], ["N", 0.8333, 0.5, 0.236], ["N", 0.0, 0.8333, 0.236], ["N", 1.0, 0.3333, 0.236], ["H", 0.3333, 1.0, 0.2578], ["H", 0.1667, 0.1667, 0.2578], ["H", 0.3333, 0.5, 0.2578], ["H", 0.5, 0.8333, 0.2578], ["H", 0.6667, 0.6667, 0.2578], ["H", 0.6667, 0.1667, 0.2578], ["H", 0.8333, 0.5, 0.2578], ["H", 0.0, 0.8333, 0.2578], ["H", 1.0, 0.3333, 0.2578], ["O", 0.6956, 0.4832, 0.6845], ["Zn", 0.4614, 0.3148, 0.9398], ["O", 0.028, 0.8476, 0.738], ["N", 0.4366, 0.1636, 0.9144], ["Ti", 0.8599, 0.9989, 0.9403], ["O", 0.5472, 0.5662, 0.7406], ["O", 0.581, 0.6628, 0.799], ["O", 0.6267, 0.9982, 0.6849], ["O", 0.1854, 0.3753, 0.639], ["O", 0.7801, 0.0208, 0.7901], ["O", 0.4873, 0.9582, 0.786], ["Ti", 0.1215, 0.5177, 0.7621], ["O", 0.3704, 0.6624, 0.9617], ["Zn", 0.9991, 0.3246, 0.6563], ["Ti", 0.8451, 0.4276, 0.8104], ["O", 0.837, 0.879, 0.9103], ["Zn", 0.5093, 0.842, 0.9409], ["Ti", 0.4384, 0.6317, 0.7227], ["O", 0.6852, 0.8736, 0.9593], ["O", 0.2889, 0.717, 0.857], ["O", 0.2828, 0.5307, 0.697], ["Ti", 0.2106, 0.3367, 0.7118], ["Ti", 0.523, 0.8381, 0.6629], ["Zn", 0.5128, 0.0279, 0.7153], ["O", 0.1729, 0.8241, 0.7865], ["O", 0.3989, 0.0152, 0.8617], ["Zn", 0.6784, 0.5223, 0.7211], ["N", 0.6616, 0.9389, 0.8514], ["Zn", 0.2156, 0.846, 0.8694], ["O", 0.536, 0.7094, 0.6879], ["O", 0.1772, 0.953, 0.687], ["O", 0.8646, 0.8312, 0.6878], ["O", 0.7753, 0.5278, 0.8225], ["N", 0.4892, 0.999, 0.9562], ["Zn", 0.0756, 0.0818, 0.8397], ["Ti", 0.9505, 0.3002, 0.938], ["O", 0.973, 0.4795, 0.6417], ["O", 0.8255, 0.6314, 0.9621], ["O", 0.655, 0.8349, 0.6396], ["Zn", 0.682, 0.6733, 0.658], ["O", 0.4924, 0.1408, 0.6833], ["Ti", 0.1852, 0.2676, 0.7781], ["O", 0.1462, 0.3612, 0.9587], ["N", 0.8571, 0.6724, 0.6415], ["O", 0.0576, 0.7467, 0.8443], ["O", 0.7561, 0.6616, 0.8681], ["Zn", 0.6134, 0.1767, 0.9348], ["O", 0.1947, 0.2165, 0.7414], ["O", 0.1406, 0.6681, 0.74], ["O", 0.8181, 0.1725, 0.6396], ["Ti", 0.1243, 0.6753, 0.9308], ["O", 0.3401, 0.3698, 0.8004], ["O", 0.9841, 0.9935, 0.962], ["Zn", 0.3844, 0.5634, 0.7895], ["Ti", 0.5732, 0.5262, 0.8819], ["O", 0.4958, 0.625, 0.8604], ["Ti", 0.6751, 0.1723, 0.6627], ["N", 0.2635, 0.6429, 0.7898], ["Zn", 0.176, 0.6906, 0.8206], ["O", 0.9082, 0.0712, 0.7271], ["O", 0.3383, 0.3441, 0.687], ["O", 0.8463, 0.1618, 0.9636], ["O", 0.9587, 0.628, 0.9139], ["Zn", 0.7841, 0.0989, 0.8296], ["O", 0.9666, 0.4438, 0.8391], ["N", 0.8867, 0.769, 0.7939], ["O", 0.1965, 0.562, 0.9158], ["Ti", 0.3135, 0.5001, 0.9412], ["O", 0.085, 0.3536, 0.7941], ["O", 0.4907, 0.9872, 0.6392], ["Zn", 0.5935, 0.7714, 0.8303], ["Ti", 0.347, 0.6228, 0.881], ["Zn", 0.9088, 0.9534, 0.7882], ["Ti", 0.3301, 0.8249, 0.767], ["Ti", 0.0107, 0.8493, 0.6595], ["O", 0.3303, 0.8363, 0.6839], ["O", 0.2258, 0.8465, 0.9106], ["O", 0.9689, 0.3492, 0.744], ["O", 0.3523, 0.1557, 0.6395], ["O", 0.0101, 0.674, 0.6867], ["O", 0.646, 0.3398, 0.962], ["Zn", 0.7879, 0.9095, 0.8734], ["Ti", 0.7055, 0.6706, 0.7705], ["O", 0.1828, 0.8086, 0.9615], ["O", 0.6634, 0.3139, 0.6406], ["O", 0.7309, 0.2309, 0.8049], ["O", 0.6695, 0.5055, 0.9153], ["O", 0.8016, 0.2865, 0.6892], ["Zn", 0.852, 0.7173, 0.9056], ["Ti", 0.9095, 0.9098, 0.7222], ["O", 0.0412, 0.2776, 0.6935], ["O", 0.442, 0.7655, 0.7432], ["O", 0.1736, 0.8623, 0.6381], ["O", 0.4026, 0.5019, 0.9077], ["Ti", 0.6673, 0.0841, 0.7778], ["O", 0.3665, 0.6704, 0.6412], ["Ti", 0.8877, 0.7247, 0.8355], ["O", 0.2616, 0.4705, 0.7481], ["Ti", 0.0015, 0.7284, 0.7683], ["O", 0.6845, 0.129, 0.7401], ["O", 0.4621, 0.7861, 0.9016], ["O", 0.7665, 0.8227, 0.7478], ["Ti", 0.8761, 0.2176, 0.7191], ["O", 0.803, 0.3169, 0.9232], ["O", 0.2354, 0.151, 0.8626], ["Ti", 0.3373, 0.0087, 0.6608], ["Zn", 0.4993, 0.9202, 0.8681], ["Zn", 0.3561, 0.3661, 0.8419], ["O", 0.3012, 0.115, 0.9633], ["O", 0.9467, 0.1667, 0.9163], ["Ti", 0.4003, 0.1736, 0.8748], ["O", 0.2314, 0.439, 0.8552], ["O", 0.3312, 0.9311, 0.7349], ["O", 0.9765, 0.5427, 0.784], ["O", 0.7881, 0.575, 0.755], ["Ti", 0.7966, 0.4897, 0.9391], ["Ti", 0.8702, 0.539, 0.6652], ["Ti", 0.1899, 0.8082, 0.7072], ["O", 0.4291, 0.4422, 0.9617], ["N", 0.5055, 0.5045, 0.6429], ["Ti", 0.3459, 0.5005, 0.6594], ["O", 0.9706, 0.1864, 0.845], ["Ti", 0.0742, 0.3644, 0.834], ["Ti", 0.3294, 0.9976, 0.9399], ["N", 0.5092, 0.3652, 0.8629], ["Zn", 0.5047, 0.3382, 0.6623], ["O", 0.0017, 0.9784, 0.639], ["O", 0.9885, 0.4999, 0.9585], ["O", 0.9177, 0.9014, 0.8455], ["O", 0.0926, 0.1037, 0.7974]]}, "structure_after_r2scan": {"lattice_angstrom": [[9.567, 5.524, 0.0], [-9.567, 5.524, 0.0], [0.0, 0.0, 46.738]], "sites_fractional": [["Ga", 0.9975, 0.499, 0.6018], ["Ga", 0.1681, 0.8358, 0.5992], ["Ga", 0.0017, 0.9998, 0.5997], ["Ga", 0.1712, 0.3382, 0.5996], ["Ga", 0.3373, 0.6676, 0.6015], ["Ga", 0.3355, 0.1669, 0.6002], ["Ga", 0.5037, 0.5021, 0.6021], ["Ga", 0.6677, 0.8349, 0.5998], ["Ga", 0.4988, 0.9986, 0.599], ["Ga", 0.6661, 0.3309, 0.6008], ["Ga", 0.838, 0.6683, 0.6006], ["Ga", 0.8311, 0.1654, 0.6001], ["N", 0.1675, 0.6653, 0.5883], ["N", 0.3347, 0.0011, 0.5856], ["N", 0.1689, 0.1692, 0.5873], ["N", 0.3381, 0.5032, 0.5864], ["N", 0.5004, 0.8331, 0.5862], ["N", 0.5018, 0.3349, 0.587], ["N", 0.6703, 0.6687, 0.5872], ["N", 0.835, 0.0013, 0.5868], ["N", 0.6657, 0.1654, 0.5861], ["N", 0.8327, 0.4985, 0.5869], ["N", 0.0015, 0.8338, 0.5854], ["N", 0.0003, 0.3337, 0.5873], ["Ga", 0.1669, 0.6661, 0.5456], ["Ga", 0.3336, 0.0004, 0.5444], ["Ga", 0.1672, 0.1671, 0.5451], ["Ga", 0.3348, 0.501, 0.545], ["Ga", 0.4997, 0.833, 0.5447], ["Ga", 0.5005, 0.3341, 0.5453], ["Ga", 0.667, 0.6665, 0.5453], ["Ga", 0.8334, 0.0002, 0.5449], ["Ga", 0.6664, 0.1668, 0.5447], ["Ga", 0.8332, 0.4998, 0.5452], ["Ga", 0.9998, 0.833, 0.5444], ["Ga", 0.0, 0.3337, 0.5452], ["N", 0.0, 0.5, 0.5311], ["N", 0.1667, 0.8333, 0.5311], ["N", 0.0, 0.0, 0.5311], ["N", 0.1667, 0.3333, 0.5311], ["N", 0.3333, 0.6667, 0.5311], ["N", 0.3333, 0.1667, 0.5311], ["N", 0.5, 0.5, 0.5311], ["N", 0.6667, 0.8333, 0.5311], ["N", 0.5, 0.0, 0.5311], ["N", 0.6667, 0.3333, 0.5311], ["N", 0.8333, 0.6667, 0.5311], ["N", 0.8333, 0.1667, 0.5311], ["Ga", 0.0, 0.5, 0.4892], ["Ga", 0.1667, 0.8333, 0.4892], ["Ga", 0.0, 0.0, 0.4892], ["Ga", 0.1667, 0.3333, 0.4892], ["Ga", 0.3333, 0.6667, 0.4892], ["Ga", 0.3333, 0.1667, 0.4892], ["Ga", 0.5, 0.5, 0.4892], ["Ga", 0.6667, 0.8333, 0.4892], ["Ga", 0.5, 0.0, 0.4892], ["Ga", 0.6667, 0.3333, 0.4892], ["Ga", 0.8333, 0.6667, 0.4892], ["Ga", 0.8333, 0.1667, 0.4892], ["N", 0.1667, 0.6667, 0.4755], ["N", 0.3333, 1.0, 0.4755], ["N", 0.1667, 0.1667, 0.4755], ["N", 0.3333, 0.5, 0.4755], ["N", 0.5, 0.8333, 0.4755], ["N", 0.5, 0.3333, 0.4755], ["N", 0.6667, 0.6667, 0.4755], ["N", 0.8333, 1.0, 0.4755], ["N", 0.6667, 0.1667, 0.4755], ["N", 0.8333, 0.5, 0.4755], ["N", 0.0, 0.8333, 0.4755], ["N", 1.0, 0.3333, 0.4755], ["Ga", 0.1667, 0.6667, 0.4336], ["Ga", 0.3333, 1.0, 0.4336], ["Ga", 0.1667, 0.1667, 0.4336], ["Ga", 0.3333, 0.5, 0.4336], ["Ga", 0.5, 0.8333, 0.4336], ["Ga", 0.5, 0.3333, 0.4336], ["Ga", 0.6667, 0.6667, 0.4336], ["Ga", 0.8333, 1.0, 0.4336], ["Ga", 0.6667, 0.1667, 0.4336], ["Ga", 0.8333, 0.5, 0.4336], ["Ga", 0.0, 0.8333, 0.4336], ["Ga", 1.0, 0.3333, 0.4336], ["N", 0.0, 0.5, 0.4199], ["N", 0.1667, 0.8333, 0.4199], ["N", 0.0, 0.0, 0.4199], ["N", 0.1667, 0.3333, 0.4199], ["N", 0.3333, 0.6667, 0.4199], ["N", 0.3333, 0.1667, 0.4199], ["N", 0.5, 0.5, 0.4199], ["N", 0.6667, 0.8333, 0.4199], ["N", 0.5, 0.0, 0.4199], ["N", 0.6667, 0.3333, 0.4199], ["N", 0.8333, 0.6667, 0.4199], ["N", 0.8333, 0.1667, 0.4199], ["Ga", 0.0, 0.5, 0.378], ["Ga", 0.1667, 0.8333, 0.378], ["Ga", 0.0, 0.0, 0.378], ["Ga", 0.1667, 0.3333, 0.378], ["Ga", 0.3333, 0.6667, 0.378], ["Ga", 0.3333, 0.1667, 0.378], ["Ga", 0.5, 0.5, 0.378], ["Ga", 0.6667, 0.8333, 0.378], ["Ga", 0.5, 0.0, 0.378], ["Ga", 0.6667, 0.3333, 0.378], ["Ga", 0.8333, 0.6667, 0.378], ["Ga", 0.8333, 0.1667, 0.378], ["N", 0.1667, 0.6667, 0.3643], ["N", 0.3333, 1.0, 0.3643], ["N", 0.1667, 0.1667, 0.3643], ["N", 0.3333, 0.5, 0.3643], ["N", 0.5, 0.8333, 0.3643], ["N", 0.5, 0.3333, 0.3643], ["N", 0.6667, 0.6667, 0.3643], ["N", 0.8333, 1.0, 0.3643], ["N", 0.6667, 0.1667, 0.3643], ["N", 0.8333, 0.5, 0.3643], ["N", 0.0, 0.8333, 0.3643], ["N", 1.0, 0.3333, 0.3643], ["H", 0.3333, 1.0, 0.3425], ["H", 0.1667, 0.1667, 0.3425], ["H", 0.3333, 0.5, 0.3425], ["H", 0.5, 0.8333, 0.3425], ["H", 0.6667, 0.6667, 0.3425], ["H", 0.6667, 0.1667, 0.3425], ["H", 0.8333, 0.5, 0.3425], ["H", 0.0, 0.8333, 0.3425], ["H", 1.0, 0.3333, 0.3425], ["Ga", 0.9994, 0.5023, 0.9986], ["Ga", 0.1675, 0.8308, 0.0001], ["Ga", 0.0008, 0.0006, 0.0009], ["Ga", 0.1636, 0.3365, 0.9987], ["Ga", 0.3377, 0.6693, 0.0011], ["Ga", 0.3282, 0.1612, 0.0015], ["Ga", 0.4929, 0.4948, 0.9995], ["Ga", 0.6694, 0.8383, 0.9985], ["Ga", 0.4995, 0.0021, 0.9977], ["Ga", 0.6648, 0.335, 0.0012], ["Ga", 0.8325, 0.6654, 0.0001], ["Ga", 0.8327, 0.166, 0.0029], ["N", 0.1675, 0.6643, 0.0134], ["N", 0.3329, 0.9966, 0.0143], ["N", 0.165, 0.1709, 0.0133], ["N", 0.3303, 0.4992, 0.0141], ["N", 0.5033, 0.838, 0.0131], ["N", 0.496, 0.3312, 0.014], ["N", 0.6627, 0.6659, 0.0118], ["N", 0.8339, 0.9993, 0.0148], ["N", 0.6646, 0.167, 0.0134], ["N", 0.8337, 0.4998, 0.0142], ["N", 0.0008, 0.8327, 0.0133], ["N", 0.9994, 0.3365, 0.0137], ["Ga", 0.1665, 0.6659, 0.0553], ["Ga", 0.3338, 0.9991, 0.0556], ["Ga", 0.1664, 0.168, 0.0554], ["Ga", 0.3326, 0.4995, 0.0555], ["Ga", 0.501, 0.8348, 0.0551], ["Ga", 0.4995, 0.3333, 0.0557], ["Ga", 0.6659, 0.6668, 0.0547], ["Ga", 0.8331, 0.9992, 0.056], ["Ga", 0.6654, 0.1662, 0.0554], ["Ga", 0.834, 0.4999, 0.0556], ["Ga", 0.0004, 0.8331, 0.0554], ["Ga", 0.0008, 0.3348, 0.0554], ["N", 0.0, 0.5, 0.0693], ["N", 0.1667, 0.8333, 0.0693], ["N", 0.0, 0.0, 0.0693], ["N", 0.1667, 0.3333, 0.0693], ["N", 0.3333, 0.6667, 0.0693], ["N", 0.3333, 0.1667, 0.0693], ["N", 0.5, 0.5, 0.0693], ["N", 0.6667, 0.8333, 0.0693], ["N", 0.5, 0.0, 0.0693], ["N", 0.6667, 0.3333, 0.0693], ["N", 0.8333, 0.6667, 0.0693], ["N", 0.8333, 0.1667, 0.0693], ["Ga", 0.0, 0.5, 0.1111], ["Ga", 0.1667, 0.8333, 0.1111], ["Ga", 0.0, 0.0, 0.1111], ["Ga", 0.1667, 0.3333, 0.1111], ["Ga", 0.3333, 0.6667, 0.1111], ["Ga", 0.3333, 0.1667, 0.1111], ["Ga", 0.5, 0.5, 0.1111], ["Ga", 0.6667, 0.8333, 0.1111], ["Ga", 0.5, 0.0, 0.1111], ["Ga", 0.6667, 0.3333, 0.1111], ["Ga", 0.8333, 0.6667, 0.1111], ["Ga", 0.8333, 0.1667, 0.1111], ["N", 0.1667, 0.6667, 0.1248], ["N", 0.3333, 1.0, 0.1248], ["N", 0.1667, 0.1667, 0.1248], ["N", 0.3333, 0.5, 0.1248], ["N", 0.5, 0.8333, 0.1248], ["N", 0.5, 0.3333, 0.1248], ["N", 0.6667, 0.6667, 0.1248], ["N", 0.8333, 1.0, 0.1248], ["N", 0.6667, 0.1667, 0.1248], ["N", 0.8333, 0.5, 0.1248], ["N", 0.0, 0.8333, 0.1248], ["N", 1.0, 0.3333, 0.1248], ["Ga", 0.1667, 0.6667, 0.1667], ["Ga", 0.3333, 1.0, 0.1667], ["Ga", 0.1667, 0.1667, 0.1667], ["Ga", 0.3333, 0.5, 0.1667], ["Ga", 0.5, 0.8333, 0.1667], ["Ga", 0.5, 0.3333, 0.1667], ["Ga", 0.6667, 0.6667, 0.1667], ["Ga", 0.8333, 1.0, 0.1667], ["Ga", 0.6667, 0.1667, 0.1667], ["Ga", 0.8333, 0.5, 0.1667], ["Ga", 0.0, 0.8333, 0.1667], ["Ga", 1.0, 0.3333, 0.1667], ["N", 0.0, 0.5, 0.1804], ["N", 0.1667, 0.8333, 0.1804], ["N", 0.0, 0.0, 0.1804], ["N", 0.1667, 0.3333, 0.1804], ["N", 0.3333, 0.6667, 0.1804], ["N", 0.3333, 0.1667, 0.1804], ["N", 0.5, 0.5, 0.1804], ["N", 0.6667, 0.8333, 0.1804], ["N", 0.5, 0.0, 0.1804], ["N", 0.6667, 0.3333, 0.1804], ["N", 0.8333, 0.6667, 0.1804], ["N", 0.8333, 0.1667, 0.1804], ["Ga", 0.0, 0.5, 0.2223], ["Ga", 0.1667, 0.8333, 0.2223], ["Ga", 0.0, 0.0, 0.2223], ["Ga", 0.1667, 0.3333, 0.2223], ["Ga", 0.3333, 0.6667, 0.2223], ["Ga", 0.3333, 0.1667, 0.2223], ["Ga", 0.5, 0.5, 0.2223], ["Ga", 0.6667, 0.8333, 0.2223], ["Ga", 0.5, 0.0, 0.2223], ["Ga", 0.6667, 0.3333, 0.2223], ["Ga", 0.8333, 0.6667, 0.2223], ["Ga", 0.8333, 0.1667, 0.2223], ["N", 0.1667, 0.6667, 0.236], ["N", 0.3333, 1.0, 0.236], ["N", 0.1667, 0.1667, 0.236], ["N", 0.3333, 0.5, 0.236], ["N", 0.5, 0.8333, 0.236], ["N", 0.5, 0.3333, 0.236], ["N", 0.6667, 0.6667, 0.236], ["N", 0.8333, 1.0, 0.236], ["N", 0.6667, 0.1667, 0.236], ["N", 0.8333, 0.5, 0.236], ["N", 0.0, 0.8333, 0.236], ["N", 1.0, 0.3333, 0.236], ["H", 0.3333, 1.0, 0.2578], ["H", 0.1667, 0.1667, 0.2578], ["H", 0.3333, 0.5, 0.2578], ["H", 0.5, 0.8333, 0.2578], ["H", 0.6667, 0.6667, 0.2578], ["H", 0.6667, 0.1667, 0.2578], ["H", 0.8333, 0.5, 0.2578], ["H", 0.0, 0.8333, 0.2578], ["H", 1.0, 0.3333, 0.2578], ["O", 0.6977, 0.4868, 0.6845], ["Zn", 0.4666, 0.318, 0.9413], ["O", 0.0329, 0.8525, 0.7372], ["N", 0.4496, 0.1723, 0.9147], ["Ti", 0.8666, 0.0066, 0.9401], ["O", 0.5454, 0.5666, 0.7406], ["O", 0.5869, 0.6774, 0.7984], ["O", 0.6261, 0.0002, 0.6849], ["O", 0.1846, 0.3767, 0.6388], ["O", 0.7892, 0.0272, 0.7912], ["O", 0.4952, 0.9649, 0.7866], ["Ti", 0.1258, 0.5256, 0.7621], ["O", 0.3767, 0.6707, 0.9617], ["Zn", 0.9986, 0.3271, 0.6565], ["Ti", 0.8542, 0.4394, 0.8105], ["O", 0.8441, 0.8889, 0.9097], ["Zn", 0.5174, 0.8506, 0.9407], ["Ti", 0.4409, 0.6359, 0.7227], ["O", 0.6917, 0.8799, 0.9592], ["O", 0.3011, 0.7406, 0.8576], ["O", 0.2866, 0.5351, 0.6962], ["Ti", 0.2124, 0.343, 0.7124], ["Ti", 0.5242, 0.8392, 0.6629], ["Zn", 0.5196, 0.0367, 0.7159], ["O", 0.1758, 0.8311, 0.7861], ["O", 0.4152, 0.0392, 0.8595], ["Zn", 0.6773, 0.5242, 0.7213], ["N", 0.6661, 0.953, 0.8513], ["Zn", 0.2158, 0.8918, 0.8687], ["O", 0.5392, 0.7136, 0.688], ["O", 0.1807, 0.9576, 0.6868], ["O", 0.8714, 0.8386, 0.6878], ["O", 0.7815, 0.5378, 0.8231], ["N", 0.4956, 0.0059, 0.9563], ["Zn", 0.0848, 0.096, 0.8456], ["Ti", 0.9553, 0.3066, 0.9381], ["O", 0.9704, 0.4803, 0.6416], ["O", 0.8299, 0.6378, 0.9617], ["O", 0.6557, 0.8367, 0.6395], ["Zn", 0.6827, 0.6733, 0.6585], ["O", 0.4938, 0.1426, 0.6834], ["Ti", 0.1958, 0.2763, 0.7802], ["O", 0.1511, 0.3691, 0.9585], ["N", 0.8595, 0.6767, 0.6414], ["O", 0.0627, 0.7655, 0.8446], ["O", 0.7598, 0.6734, 0.868], ["Zn", 0.6217, 0.1829, 0.9344], ["O", 0.1941, 0.2254, 0.7433], ["O", 0.1463, 0.6746, 0.7397], ["O", 0.8182, 0.1736, 0.6395], ["Ti", 0.1328, 0.6894, 0.9296], ["O", 0.36, 0.3973, 0.798], ["O", 0.9912, 0.0006, 0.9617], ["Zn", 0.395, 0.5866, 0.785], ["Ti", 0.5728, 0.5351, 0.8828], ["O", 0.5035, 0.6374, 0.8592], ["Ti", 0.6764, 0.1733, 0.6629], ["N", 0.2625, 0.6508, 0.7904], ["Zn", 0.1837, 0.7047, 0.8222], ["O", 0.9115, 0.0767, 0.7263], ["O", 0.3375, 0.3451, 0.6876], ["O", 0.8505, 0.1668, 0.9634], ["O", 0.9645, 0.638, 0.9134], ["Zn", 0.7946, 0.116, 0.8312], ["O", 0.9853, 0.4678, 0.838], ["N", 0.8911, 0.7792, 0.7931], ["O", 0.2074, 0.577, 0.9152], ["Ti", 0.3188, 0.5099, 0.9409], ["O", 0.0934, 0.3615, 0.7944], ["O", 0.491, 0.9872, 0.6391], ["Zn", 0.6026, 0.7946, 0.828], ["Ti", 0.3541, 0.6411, 0.8809], ["Zn", 0.9258, 0.9691, 0.7965], ["Ti", 0.3342, 0.8334, 0.7675], ["Ti", 0.0141, 0.8549, 0.6596], ["O", 0.3303, 0.8382, 0.6838], ["O", 0.2356, 0.8602, 0.91], ["O", 0.975, 0.3567, 0.7442], ["O", 0.3535, 0.1573, 0.6394], ["O", 0.0145, 0.6794, 0.6865], ["O", 0.6531, 0.3468, 0.9617], ["Zn", 0.7825, 0.9101, 0.8734], ["Ti", 0.7121, 0.6837, 0.7699], ["O", 0.1885, 0.8178, 0.961], ["O", 0.6605, 0.3114, 0.6405], ["O", 0.7457, 0.2429, 0.8051], ["O", 0.6767, 0.5128, 0.9145], ["O", 0.8026, 0.2862, 0.6896], ["Zn", 0.8562, 0.7252, 0.9053], ["Ti", 0.9112, 0.9141, 0.7225], ["O", 0.0444, 0.285, 0.6936], ["O", 0.4433, 0.7665, 0.7447], ["O", 0.1753, 0.8651, 0.638], ["O", 0.4112, 0.5181, 0.9076], ["Ti", 0.6764, 0.0898, 0.7787], ["O", 0.3675, 0.6711, 0.6411], ["Ti", 0.8894, 0.7332, 0.8354], ["O", 0.2661, 0.4831, 0.7472], ["Ti", 0.0037, 0.7357, 0.7679], ["O", 0.6902, 0.1326, 0.7409], ["O", 0.4744, 0.7999, 0.9013], ["O", 0.7589, 0.8231, 0.7453], ["Ti", 0.8807, 0.2236, 0.7195], ["O", 0.8102, 0.3254, 0.9227], ["O", 0.2071, 0.0855, 0.8722], ["Ti", 0.3386, 0.0102, 0.6607], ["Zn", 0.4991, 0.9309, 0.8666], ["Zn", 0.3999, 0.4364, 0.8373], ["O", 0.3102, 0.1264, 0.963], ["O", 0.9544, 0.1749, 0.9164], ["Ti", 0.3967, 0.1787, 0.8763], ["O", 0.2422, 0.4587, 0.8548], ["O", 0.338, 0.9379, 0.735], ["O", 0.9772, 0.5494, 0.7831], ["O", 0.7929, 0.586, 0.7543], ["Ti", 0.8031, 0.4972, 0.9386], ["Ti", 0.874, 0.5459, 0.6654], ["Ti", 0.1932, 0.8146, 0.7076], ["O", 0.4349, 0.451, 0.9612], ["N", 0.5059, 0.5058, 0.6429], ["Ti", 0.3447, 0.5001, 0.6592], ["O", 0.9823, 0.2025, 0.8467], ["Ti", 0.0849, 0.3786, 0.834], ["Ti", 0.3382, 0.0076, 0.9395], ["N", 0.4897, 0.3713, 0.8639], ["Zn", 0.5052, 0.3391, 0.6626], ["O", 0.0037, 0.9814, 0.6386], ["O", 0.9938, 0.5067, 0.9581], ["O", 0.9121, 0.9137, 0.8424], ["O", 0.1151, 0.1228, 0.8029]]}, "definitions": "The barrier for holes is the channel's valence edge less the insulator's, and that for electrons is the insulator's conduction edge less the channel's. By our own rule, the glass's valence edge passes over one filled level for every 20 anions, which in oxides usually puts it 0.2 to 0.7 eV under the highest, and with nitrogen can put it further. Its conduction edge passes over up to as many empty levels that are spread over fewer than ten atoms.", "run_times": ["r²SCAN and HSE06 on the channel's crystal (4 atoms): 11 s on 16 vCPUs (Intel Xeon).", "melt, quench and vibrations of the glass with PET-MAD, 6 runs (114 atoms): 2,360 to 2,569 s each on 4 vCPUs (AMD EPYC).", "r²SCAN relaxation of the glass in the DFT code, 6 runs (114 atoms): 377 to 679 s each on 16 vCPUs (Intel Xeon).", "levels of the glass in the DFT code, once with HSE06 and twice with dielectric-dependent PBE0, 6 runs (114 atoms): 500 to 1,072 s each on 16 vCPUs (Intel Xeon).", "melt and quench of the insulator on the channel with PET-MAD, 10 runs (298 atoms): 1,181 to 2,015 s each on 16 vCPUs (AMD EPYC).", "r²SCAN relaxation of the stack in the DFT code, 10 runs (388 atoms): 506 to 1,009 s each on 16 vCPUs (Intel Xeon)."]}